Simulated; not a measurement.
{"formula": "Hf4Ti3", "space_group": "P6_3/m", "property": "electric field gradients and quadrupole couplings", "method": {"name": "r²SCAN", "program": "dft", "known_error": "In our tests on 74 crystals, 83 quadrupole couplings of various elements lay typically 10% from the measured ones, and within 25% four times in five, though small ones can be far off."}, "notes": ["The gradients are for atoms at rest. Vzz is the tensor's principal value of largest size. A coupling is the size of eQVzz/h, for the isotope's tabulated quadrupole moment Q (Stone, IAEA, INDC(NDS)-0833, 2021). A site's number counts its element's sites in the structure's order.", "Spin–orbit coupling is left out, which can move the gradients at and beside Hf. In our tests it moved some heavy elements' by next to nothing, and Bi's in Bi₂Se₃ by over half."], "caution": "Some of these results are doubtful; see the notes after them.", "structure": {"cell": {"a": 8.196, "c": 4.861}, "sites": [["Hf", "2c", "1/3", "2/3", 0.25], ["Hf", "6h", 0.4611, 0.0927, 0.25], ["Ti", "6h", 0.0405, 0.8172, 0.25]], "relaxed_in": "r²SCAN", "starting_structure": "a calculated one from the Alexandria database"}, "values": {"sites": {"Hf1": {"Vzz_1e21_V_per_m2": 16.3, "asymmetry": 0.0, "isotope": "177Hf", "quadrupole_coupling_size_MHz": 1324, "highest_NQR_line_MHz": 284}, "Hf2": {"Vzz_1e21_V_per_m2": 11.5, "asymmetry": 0.94, "isotope": "177Hf", "quadrupole_coupling_size_MHz": 933, "highest_NQR_line_MHz": 181}, "Ti": {"Vzz_1e21_V_per_m2": 0.83, "asymmetry": 0.91, "Vzz_axis": "along c", "isotope": "49Ti", "quadrupole_coupling_size_MHz": 4.95, "highest_NQR_line_MHz": 0.965}}}, "ground_state": {"method": "r²SCAN", "program": "dft", "energy_above_hull_meV_per_atom": 49, "magnetic_order": "none"}, "notes_on_the_results": {"notes": ["At Ti, a coarser mesh of k-points changes the gradient by 5%.", "At Hf1 and Hf2, a coarser mesh of k-points may change the gradient by up to a quarter, or by 0.04 × 10²¹ V/m² where it is small.", "Where the asymmetry is near 1, Vzz's sign and axis say little."]}, "run_times": {"this_property": ["r²SCAN single point with electric field gradients, 2 runs (14 atoms): 19 s (360 k-points) and 33 s (832 k-points) on 16 vCPUs (Intel Xeon)."]}}